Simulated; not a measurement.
{"formula": "TiPtCu", "space_group": "I4mm", "property": "plasma frequency and Fermi velocity", "method": {"name": "r²SCAN", "program": "The DFT code and BoltzTraP2 26.3.1", "known_error": "In our tests on 28 metals, its plasma frequencies missed the measured ones by 13% in the median and were mostly too high, most of all in the magnets Fe and FeSn, at 1.7 and 2.6 times the measured."}, "notes": ["BoltzTraP2 interpolated the bands from 387 irreducible k-points. The sums over the Fermi surface are at 300 K, without spin–orbit coupling. The plasma frequency is Drude's, unscreened. All electrons are taken to have one mean free path λ, which isn't calculated. Correlations that make electrons heavier are left out."], "structure": {"cell": {"a": 3.267, "c": 8.078}, "sites": [["Ti", "2a", 0, 0, 0], ["Pt", "2a", 0, 0, 0.3402], ["Cu", "2a", 0, 0, 0.6694]], "relaxed_in": "r²SCAN", "starting_structure": "a calculated one, made by putting other elements into a structure from the Materials Project or the Crystallography Open Database and relaxing it with the learned potential PET-OMat"}, "values": {"plasma_frequency_eV": 3.78, "rms_fermi_velocity_1e5_m_per_s": 4.04, "resistivity_times_mean_free_path_1e-16_ohm_m2": 15.1, "lowest_plasma_frequency_eV": 3.29, "highest_plasma_frequency_eV": 4.01, "resistivity_times_mean_free_path_along_best_axis_1e-16_ohm_m2": 13.7, "resistivity_times_mean_free_path_along_worst_axis_1e-16_ohm_m2": 19.3}, "ground_state": {"method": "r²SCAN", "program": "dft", "energy_above_hull_meV_per_atom": 0, "magnetic_order": "none"}, "notes_on_the_results": {"notes": ["The plasma frequency is 4.01 eV in the ab plane and 3.29 along c, with a root mean square of 3.78. On their own k-mesh, these sums have 0.48 states per eV and atom at the Fermi level.", "The resistivity times λ is 13.7 × 10⁻¹⁶ Ω m² in the ab plane and 19.3 along c, with a harmonic mean of 15.1."]}, "run_times": {"this_property": ["r²SCAN single point with band energies, 3 runs (3 atoms, 972 k-points): from 7 s (bands at 387 k-points) to 15 s (bands at 320 k-points) on 4 vCPUs (AMD EPYC), summing to 31 s.", "BoltzTraP2, band interpolation and Boltzmann transport, 2 runs (3 atoms, 1 band): 8 s (387 irreducible k-points) and 9 s (153 irreducible k-points) on 4 vCPUs (AMD EPYC).", "Together these used 3.2 vCPU-minutes."]}}